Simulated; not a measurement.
{"formula": "V5SiC2", "space_group": "I4/mcm", "property": "surface energy and work function", "of": {"face": "(1 0 1)", "terminations": ["V, with V at 0.12 Å and C at 0.73 Å beneath it as cut", "V, with C at 0.62 Å beneath it as cut"]}, "method": {"name": "r²SCAN on a slab", "program": "dft", "known_error": "In our r²SCAN tests, work functions were 0.2 eV too low on average and up to 0.7 (37 faces of 16 crystals), and five elements' mean surface energies within 21% of measurement; compounds' are untested."}, "notes": ["The surface stress is rough: in our test on one face of a metal, it went from 0.8 to 1.9 N/m with the mesh and the thickness.", "The cut parts a slightly buckled plane of atoms, and a face that ends in the whole plane can have very different values.", "The slab's two sides differ, so its energy and stress are their means, and any pair of numbers is in the order of the terminations.", "The slab is bare and stoichiometric. A learned potential (PET-OMat) chose its cut and starting positions, from which r²SCAN relaxed it, with its middle held. A reconstruction may have been missed, and no other thickness was tried."], "structure": {"cell": {"a": 5.7, "c": 10.436}, "sites": [["V", "4c", 0, 0, 0], ["V", "16l", 0.1565, 0.6565, 0.1333], ["Si", "4a", 0, 0, 0.25], ["C", "8h", 0.3537, 0.8537, 0]], "relaxed_in": "r²SCAN", "starting_structure": "a calculated one from the Open Quantum Materials Database", "slab": {"atoms": 48, "thickness_A": 15.0, "surface_cell": {"a": 5.7, "b": 6.59, "gamma": 115.6}}}, "values": {"mean_surface_energy_J_per_m2": 3.21, "work_function_eV": [3.66, 3.55], "mean_tensile_surface_stress_averaged_over_directions_N_per_m": 2.0, "outer_atoms_move_out_from_slab_middle_A": [{"V": -0.15}, {"V": -0.19}]}, "ground_state": {"method": "r²SCAN", "program": "dft", "energy_above_hull_meV_per_atom": 16, "magnetic_order": "none"}, "notes_on_the_results": {"notes": ["The cut breaks 47.2 V–V (2.52 to 3.04 Å), 17.7 V–C (2.18 to 2.22 Å) and 14.8 V–Si (2.47 to 2.61 Å) bonds per nm², for the two new faces together.", "Another cut of this face gives 3.21 J/m²."]}, "run_times": {"this_property": ["The learned potential PET-OMat, first guess at the structure, which DFT may not use (16 atoms): 6 s on 4 vCPUs (Intel Xeon).", "The learned potential PET-OMat, screening and relaxations of candidate slabs, 3 runs (at most 112 atoms): from 49 s (1 face) to 4.0 min (13 faces) on 16 vCPUs (AMD EPYC), summing to 6.3 min.", "r²SCAN relaxation in a fixed cell, 5 runs (cell with vacuum): from 19 s (32 atoms, 49 k-points, 5 steps) to 3.9 min (96 atoms, 28 k-points, 7 steps) on 16 vCPUs (AMD EPYC), summing to 8.5 min.", "r²SCAN single point, 9 runs: from 20 s (32 atoms, 100 k-points, cell with vacuum) to 3.0 min (96 atoms, 50 k-points, cell with vacuum) on 16 vCPUs (AMD EPYC), summing to 11 min.", "Together these used 6.8 vCPU-hours.", "These runs were for 5 cuts of its faces together."]}}